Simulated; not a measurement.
{"formula": "Mg(NO3)2·2H2O", "space_group": "P2_1/c", "property": "surface energy and band edges", "of": {"face": "(0 1 0)", "termination": "O, with O at 0.19 Å, N at 0.42 Å, half a plane of H at 0.69 Å, 2 O at 1.06 Å, half a plane of H at 1.27 Å and Mg at 2.45 Å beneath it as cut"}, "method": {"name": "r²SCAN+rVV10 on a slab", "program": "dft"}, "notes": ["The cut isn't flat, but goes round some atoms.", "The slab is bare and stoichiometric. A learned potential (PET-OMat) chose its cut and starting positions, from which r²SCAN+rVV10 relaxed it.", "The remaining notes are on the crystal's structure and ground state.", "The gap in r²SCAN+rVV10 is typically 20 to 30% too narrow, by our tests."], "caution": "Some of these results are doubtful; see the notes after them.", "structure": {"cell": {"a": 5.682, "b": 5.862, "c": 8.504, "beta": 91.21}, "sites": [["Mg", "2a", 0, 0, 0], ["N", "4e", 0.2508, 0.1543, 0.3025], ["H", "4e", 0.3261, 0.7003, 0.0971], ["H", "4e", 0.3963, 0.7009, 0.4384], ["O", "4e", 0.0605, 0.1144, 0.2311], ["O", "4e", 0.2592, 0.7409, 0.4988], ["O", "4e", 0.2481, 0.2314, 0.9275], ["O", "4e", 0.4413, 0.0825, 0.2537]], "relaxed_in": "r²SCAN+rVV10", "starting_structure": "a calculated one from the Materials Project", "slab": {"atoms": 60, "thickness_A": 11.7, "surface_cell": {"a": 5.68, "b": 8.5, "gamma": 88.8}}}, "values": {"surface_energy_J_per_m2": null, "ionisation_energy_eV": null, "electron_affinity_eV": null}, "ground_state": {"method": "r²SCAN+rVV10", "program": "dft", "energy_above_hull_meV_per_atom": 0, "magnetic_order": "none"}, "notes_on_the_results": {"notes": ["More than 3.5 Å below the face, neighbouring atoms move 0.6 Å against each other as the slab relaxes, so it may no longer be a piece of this crystal. So its figures are unreliable, and none is given as a value.", "The cut breaks 4.1 Mg–O (2.10 Å) bonds per nm², besides 4.1 H···O (2.02 Å) hydrogen bonds, for the two new faces together."], "on_the_method": {"known_error": "None applies, since it gives no value."}}, "run_times": {"this_property": ["The learned potential PET-OMat, first guess at the structure, which DFT may not use (30 atoms): 18 s on 4 vCPUs (AMD EPYC).", "The learned potential PET-OMat, screening and relaxations of candidate slabs, 4 runs: from 11 s (at most 200 atoms) to 13 min (at most 128 atoms, 12 faces) on 16 vCPUs (AMD EPYC), summing to 22 min.", "r²SCAN+rVV10 relaxation in a fixed cell, 5 runs (cell with vacuum): from 26 s (90 atoms, 6 k-points, 7 steps) to 39 s (60 atoms, 6 k-points, 11 steps) on 16 vCPUs (AMD EPYC), summing to 2.8 min.", "r²SCAN+rVV10 single point, 9 runs: from 5 s (30 atoms, 48 k-points) to 23 s (90 atoms, 16 k-points, cell with vacuum) on 16 vCPUs (AMD EPYC), summing to 2.4 min.", "r²SCAN+rVV10 single point (30 atoms, 60 k-points): 8 s on 16 vCPUs (AMD EPYC).", "r²SCAN+rVV10 single point with band energies, 2 runs (90 atoms, cell with vacuum): 45 s (12 k-points, bands at 22 k-points) and 64 s (16 k-points, bands at 28 k-points) on 16 vCPUs (AMD EPYC).", "r²SCAN+rVV10 single point with band energies, 2 runs (30 atoms, 24 k-points, bands at 1 k-point): 8 to 9 s each on 4 vCPUs (AMD EPYC).", "HSE06 single point (30 atoms, 24 k-points): 15 s on 16 vCPUs (AMD EPYC).", "HSE06 single point, 2 runs (60 atoms, cell with vacuum): 71 s (6 k-points) and 79 s (9 k-points) on 16 vCPUs (AMD EPYC).", "Together these used 8.6 vCPU-hours.", "These runs were for 3 cuts of its faces together."]}}